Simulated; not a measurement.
{"formula": "Ag3Cu3P2S8", "space_group": "P1", "property": "point defect", "of": {"defect": "interstitial S"}, "method": {"name": "r²SCAN supercell at one k-point, searched from several starting structures in PBEsol, corrected for its size, and set against HSE06's band edges", "program": "VASP 6.6.1, with our DFT code for the band edges and the permittivity, and pydefect 0.10.1 for the correction", "known_error": "This sort of defect wasn't checked systematically, but donors' levels deeper than 0.1 eV were 0.4 eV from measured ones on average, and anion vacancies' 0.6 eV; formation energies were 0.5 eV off for Schottky and Frenkel pairs, nearly all in halides, and a like calculation of neutral oxygen vacancies was 0.8 eV off."}, "notes": ["Charges from +2 to −2 were calculated, in a supercell of 64 atoms whose images lie 11.8 Å apart. There, at one mean-value k-point, away from Γ, VASP relaxed 18 defect structures with PBEsol, and then, with r²SCAN, the best at each charge that the defect held. A relaxation stops, often at its first step in the second functional, once it is predicted to gain under 4 meV more in the first or 8 meV in the second, and that gain is counted. One that runs out of steps may have up to 50 meV left. The size correction (after Kumagai and Oba) uses a static permittivity of 9.3 to 9.9 by axis.", "Each charge's spin was chosen at a k-point that splits degenerate levels, and in PBEsol unless another came close there, so a higher one may be the true one. Only its likeliest places were calculated, so a lower one may have been missed. Only the nearest neighbours are listed, so longer bonds may be left out.", "The remaining notes are on the crystal's structure and ground state.", "r²SCAN puts Cu's and Ag's filled d levels too high, so such a compound's gap is typically 0.6 to 1.1 eV too narrow, and can close."], "caution": "Some of these results are doubtful; see the notes after them.", "structure": {"cell": {"a": 6.261, "b": 6.365, "c": 7.705, "alpha": 89.59, "beta": 89.63, "gamma": 89.48}, "sites": [["Ag", "1a", 0, 0, 0], ["Ag", "1a", 0.0079, 0.474, 0.7398], ["Ag", "1a", 0.4834, 0.2983, 0.4914], ["Cu", "1a", 0.0023, 0.4863, 0.2464], ["Cu", "1a", 0.4877, 0.8577, 0.7512], ["Cu", "1a", 0.494, 0.8416, 0.2468], ["P", "1a", 0.4944, 0.3482, 0.0019], ["P", "1a", 0.9805, 0.974, 0.4919], ["S", "1a", 0.313, 0.9351, 0.4967], ["S", "1a", 0.3624, 0.5026, 0.2161], ["S", "1a", 0.4001, 0.0326, 1.0012], ["S", "1a", 0.4005, 0.5022, 0.7772], ["S", "1a", 0.821, 0.363, 0.0141], ["S", "1a", 0.8521, 0.8471, 0.7159], ["S", "1a", 0.859, 0.8161, 0.278], ["S", "1a", 0.8894, 0.2846, 0.4752]], "relaxed_in": "r²SCAN", "starting_structure": "a calculated one from the Materials Project"}, "values": {"host_band_gap_eV": 2.33, "stable_charges": null, "transition_levels": [{"charges": "+1/0", "above_valence_band_eV": null, "below_conduction_band_eV": null}, {"charges": "0/-2", "above_valence_band_eV": 1.9, "below_conduction_band_eV": 0.44}], "formation_energy_with_fermi_level_at_valence_band_top_eV": {"+1": null, "0": 1.7, "-1": 3.66, "-2": 5.49}, "formation_energy_with_fermi_level_in_mid_gap_eV": 1.7, "growth_for_these_energies": {"favours_the_defect": "most", "chemical_potentials_from_elements_at_0_K_eV": {"S": 0.0}, "in_equilibrium_with": ["the phases into which the crystal would decompose, in its place", "elemental S"]}, "opposite_growth": {"chemical_potentials_from_elements_at_0_K_eV": {"S": -0.5}, "in_equilibrium_with": ["the phases into which the crystal would decompose, in its place", "elemental Ag", "solid Ag₃PS₄ from the Materials Project", "solid AgCu₂PS₄ from the Materials Project", "solid Cu₂P₇ from the Materials Project"], "adds_to_formation_energy_eV": 0.5}, "unpaired_electrons": {"+1": 1, "0": 0, "-2": 0}}, "ground_state": {"method": "r²SCAN", "program": "our DFT code", "energy_above_hull_meV_per_atom": 6, "magnetic_order": "none"}, "notes_on_the_results": {"notes": ["Aligned by the mean electrostatic potential, HSE06's valence-band top lies 0.65 eV below r²SCAN's, and its conduction-band bottom 0.22 eV above r²SCAN's, whose gap is 1.47 eV with the supercell's settings. Unless it is said below, a deep level stays put while those edges move, so its depth changes by that edge's shift.", "The level (0/−2) takes more than one electron at once, but there the charge −1 lies 0.07 eV higher, so near that a negative U isn't shown.", "At a charge of −2, it has 1 P at 2.27 Å, 1 Cu at 2.36 Å and 3 Ag at 2.48 to 2.89 Å, and one Ag atom has moved 1.8 Å off its site. At a charge of 0, it has 1 S at 2.03 Å and 1 P at 2.07 Å, and one S atom has moved 0.9 Å away from it. At a charge of +1, with one unpaired electron and 53% of the atoms' spin on one Cu and two S, it has 1 S at 1.97 Å and 1 P at 2.14 Å, and one S atom has moved 1.1 Å away from it.", "These energies put the crystal 6 meV per atom above its competing phases of other formulas, which is within the functional's error, so it is taken as level with them, which narrows the chemical potentials' range or fixes them.", "The following capture's numbers are only for information, and aren't settled, since the energy of one of its two charges isn't. At a charge of +1 the defect can capture an electron from the conduction-band bottom, which frees 1.63 eV. The atoms then move, by 7.4 amu^½ Å in mass-weighted distance, and give 0.11 eV to phonons, so the emission peaks at 1.53 eV. Of that relaxation, 0.04 eV is the correction for the cell's size, mostly for the ions' polarisation beyond it. The motion and its forces are only those within the cell. They relax too little within the cell for the phonons' energy to be told from noise, but by a classical estimate the band is 0.17 eV wide at half its height at 300 K. As it came, that energy is 48 meV, for a Huang–Rhys factor of 2.2, which is only for information. The two states' parabolas cross 5.6 eV up, which is the classical barrier to capture without light. Any error in HSE06's gap passes into these energies. With so little relaxation the barrier can't be told from noise either. In our tests in GaN, this method's emission peaks were 0.15 to 0.9 eV too low.", "This method gives each carrier all of its band edge's move from r²SCAN to HSE06, or none of it, though a carrier may really take a part. Carriers that several atoms near the defect share are given none, which may leave the calculated state too low at a charge of +2, +1 and −1. So the energy at a charge of +2 or +1 turns on that, and isn't settled. That leaves the list of stable charges and the level (+1/0) unsettled.", "These numbers aren't settled, and are only for information. The charges that came out stable are +1, 0 and −2. With the Fermi level at the valence-band top, the formation energy came out at 2.23 eV at a charge of +2 and 1.00 eV at +1. Counted from the valence-band top, the runs put the level (+1/0) at 0.70 eV."]}, "run_times": {"this_property": ["Our DFT code, r²SCAN single point (16 atoms, 36 k-points): 21 s on 4 vCPUs (AMD EPYC).", "Our DFT code, HSE06 single point with band energies (16 atoms, 54 k-points, bands at 4 k-points): 3.0 min on 32 vCPUs (AMD EPYC).", "Our DFT code, r²SCAN single point with band energies (16 atoms, 64 k-points, bands at 4 k-points): 13 s on 16 vCPUs (AMD EPYC).", "Our DFT code, r²SCAN DFPT Γ-point phonons, permittivity and Born charges with their ground state (16 atoms, 54 k-points, further k-points of its own for the field's response): 3.4 min on 16 vCPUs (AMD EPYC).", "pydefect, finite-size charge corrections, 24 runs: 2 to 4 s each on 4 vCPUs (Intel Xeon), summing to 61 s.", "Its runs, timed or not, include those on the perfect crystal, and any on an element, but not those behind its hull of competing phases."]}}